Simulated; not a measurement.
{"formula": "LuPO4", "space_group": "I4_1/amd", "property": "the elastic constants, and the bulk, shear and Young's moduli", "method": {"name": "small strains, starting from the crystal as relaxed in revPBE+D3", "program": "our DFT code", "run_in": "revPBE+D3", "as_run": ["Our DFT code strained the relaxed crystal, in revPBE+D3."], "in_general": "The cell is strained slightly along each independent direction, its atoms are relaxed, and the elastic constants are read from the stresses, in the ground state's own method and magnetic order. The moduli are Hill's means for a dense polycrystal at 0 K. They say how a perfect crystal gives at first, and nothing of when it yields or breaks. Our DFT code, VASP or ABINIT gives the forces and stresses, and our own scripts fit the constants to them. Outside our DFT code they also relax the atoms, and they correct VASP's stress for its cutoff."}, "notes": ["Our DFT code strained the relaxed crystal, in revPBE+D3."], "caution": "Some of these results are doubtful; see the notes after them.", "structure": {"origin_choice": 2, "cell": {"a": 6.817, "c": 5.996}, "sites": [["Lu", "4a", 0, 0.75, 0.125], ["P", "4b", 0, 0.25, 0.375], ["O", "16h", 0, 0.0725, 0.2128]], "relaxed_in": "revPBE+D3", "starting_structure": "a measured one from the Crystallography Open Database"}, "values": {"bulk_modulus_in_GPa": 151, "shear_modulus_in_GPa": 69, "Young's_modulus_in_GPa": 180}, "notes_on_the_results": {"notes": ["Elastic constants in GPa (atoms relaxed under strains of about 1%, x along a and y in the plane of a and b): C₁₁ = 287, C₁₂ = 28.3, C₁₃ = 99.5, C₃₃ = 361, C₄₄ = 81.0, C₆₆ = 20.4.", "A polycrystal, by Hill's mean: bulk modulus 151 GPa, shear modulus 69.2 GPa, Young's modulus 180 GPa, Poisson's ratio 0.30. The crystal is so anisotropic that the mean is only a rough guide, since Reuss's and Voigt's bounds put the shear modulus between 54.8 and 83.6 GPa."]}, "run_times": {"this_calculation": ["Our DFT code, revPBE+D3 relaxation in a fixed cell for the elastic constants, 4 runs (12 atoms, 5×5×5 k-mesh): from 8 s to 14 s (both of those: 4 steps) on 4 vCPUs, summing to 47 s."]}}